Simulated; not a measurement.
{"formula": "TiO2", "space_group": "I4_1/amd", "property": "point defect", "of": {"defect": "Ga on Ti's site"}, "method": {"name": "r²SCAN supercell at one k-point, searched from several starting structures in PBEsol, corrected for its size, and set against HSE06's band edges, with the energies of the states that are stable or nearly so from a larger supercell of 144 atoms", "program": "VASP 6.6.1, with our DFT code for the band edges and the permittivity, and pydefect 0.10.1 for the correction", "known_error": "Twenty-four acceptors' levels were 0.26 eV from measured ones on average, and mostly too deep; formation energies were 0.5 eV off for Schottky and Frenkel pairs, nearly all in halides, and a like calculation of neutral oxygen vacancies was 0.8 eV off; those tests had no larger supercell, with which 21 acceptors' error fell from 0.22 to 0.16 eV."}, "notes": ["Charges from +3 to −1 were calculated, in a supercell of 72 atoms whose images lie 9.6 Å apart. There, at one mean-value k-point, away from Γ, VASP relaxed 17 defect structures with PBEsol, and then, with r²SCAN, the best at each charge that the defect held. A relaxation stops, often at its first step in the second functional, once it is predicted to gain under 4 meV more in the first or 8 meV in the second, and that gain is counted. One that runs out of steps may have up to 50 meV left. The size correction (after Kumagai and Oba) uses a static permittivity of 27 to 57 by axis.", "The remaining notes are on the crystal's structure and ground state.", "The gap in r²SCAN is typically 20 to 30% too narrow, by our tests."], "caution": "Some of these results are doubtful; see the notes after them.", "values": {"host_band_gap_eV": 3.64, "stable_charges": null, "transition_levels": [{"charges": "+3/+2", "above_valence_band_eV": 0.68, "below_conduction_band_eV": 2.96}, {"charges": "+2/+1", "above_valence_band_eV": null, "below_conduction_band_eV": null}, {"charges": "+1/-1", "above_valence_band_eV": null, "below_conduction_band_eV": null}], "formation_energy_with_fermi_level_at_valence_band_top_eV": {"+3": -0.49, "+2": 0.18, "+1": null, "-1": 2.83}, "formation_energy_with_fermi_level_in_mid_gap_eV": 1.01, "growth_for_these_energies": {"favours_the_defect": "most", "chemical_potentials_from_elements_at_0_K_eV": {"Ga": -3.57, "Ti": -7.78}, "in_equilibrium_with": ["O₂ gas at 1000 K and 1 bar", "solid Ga₂O₃ from the Materials Project"]}, "unpaired_electrons": {"+3": 0, "+2": 1, "+1": 0, "-1": 0}}, "structure": {"origin_choice": 2, "cell": {"a": 3.778, "c": 9.583}, "sites": [["Ti", "4a", 0, 0.75, 0.125], ["O", "8e", 0, 0.25, 0.0823]], "relaxed_in": "r²SCAN", "starting_structure": "a measured one from the Crystallography Open Database"}, "ground_state": {"method": "r²SCAN", "program": "our DFT code", "energy_above_hull_meV_per_atom": 0, "magnetic_order": "none"}, "notes_on_the_results": {"notes": ["Aligned by the mean electrostatic potential, HSE06's valence-band top lies 0.63 eV below r²SCAN's, and its conduction-band bottom 0.49 eV above r²SCAN's, whose gap is 2.51 eV with the supercell's settings. Unless it is said below, a deep level stays put while those edges move, so its depth changes by that edge's shift.", "With r²SCAN, VASP also relaxed the states that are stable or nearly so in a larger supercell, of 144 atoms whose images lie 12.2 Å apart, and corrected them likewise. That changed their energies by +0.04 eV at +3, +0.09 eV at +2, 0.00 eV at +1, +0.03 eV at 0, 0.00 eV at 0 with the hole trapped and +0.01 eV at −1. The results include those changes, while the structures, the relaxation that follows a capture and any other state's energy are the first cell's. Counting from the valence-band top, the first cell alone gave (+3/+2) at 0.63 eV; (+2/−1) at 0.91 eV. Not all of that is settled.", "At a charge of −1, it has 6 O at 1.94 to 2.01 Å, where Ti had 6 O at 1.93 to 1.99 Å. At a charge of +2, with one unpaired electron and 85% of the atoms' spin on two O, it has 5 O at 1.80 to 1.97 Å, where Ti had 6 O at 1.93 to 1.99 Å, and lies 0.5 Å off the site, and one O atom has moved 1.3 Å off its site. At a charge of +3, it has 5 O at 1.83 to 2.13 Å, where Ti had 6 O at 1.93 to 1.99 Å, and lies 0.3 Å off the site, and one O atom has moved 1.3 Å off its site.", "The following capture's numbers are only for information, and aren't settled, since one of its two states is never stable. At a charge of 0 the defect can capture an electron from the conduction-band bottom, which frees 3.02 eV. The atoms then move, by 2.0 amu^½ Å in mass-weighted distance, and give 0.99 eV to phonons, so the emission peaks at 2.02 eV. Of that relaxation, 0.27 eV is the correction for the cell's size, mostly for the ions' polarisation beyond it. The motion and its forces are only those within the cell. By the forces that set off that motion, the phonons' mean energy is 60 meV, and so the Huang–Rhys factor is 17. That makes the band 0.57 eV wide at half its height in the cold, and 0.63 eV at 300 K. The two states' parabolas cross 1.0 eV up, which is the classical barrier to capture without light. Any error in HSE06's gap passes into these energies. This capture is at the level (0/−1), 0.62 eV above the valence-band top and 3.02 eV below the conduction-band bottom. That isn't among the levels above, since the state at a charge of 0 misses being stable by 0.26 eV where it comes nearest. In that state the hole traps itself. 68% of its orbital is on one O. The O's 2 bonds to Ti, of 1.91 Å, lengthen by 0.14 Å, and its bond to Ga, of 2.00 Å, lengthens by 0.04 Å.", "The closed shell at a charge of +1 came out unstable beside a stable open one, from whose structure it wasn't started. So a lower form or spin of it may have been missed, and its energy and levels aren't settled.", "These numbers aren't settled, and are only for information. The charges that came out stable are +3, +2 and −1. With the Fermi level at the valence-band top, the formation energy came out at 1.37 eV at a charge of +1. Counted from the valence-band top, the runs put the level (+2/−1) at 0.88 eV.", "With the Fermi level at the valence-band top, the formation energy is 2.21 eV at a charge of 0. By these runs that charge is never stable.", "O₂ is taken as no richer than at 1000 K and 1 bar, and all else is at 0 K. With the Fermi level less than 0.16 eV above the valence-band top, or less than 0.81 eV below the conduction-band bottom, its energy is below zero, so it would form until it had pushed the Fermi level back.", "Its structure at a charge of +1 isn't described here, and may differ by bonds that are broken or made. This Ga has no valence electron left to give once the defect's charge is −1, so at +3 the further holes are on the host's atoms, some of which may have formed a new bond. Only the nearest neighbours are listed, so longer bonds may be left out. In such a compound of Ti, HSE06's gap may be too wide as well as too narrow, and the levels' depths err with it. The edges' error also passes into the formation energies of charged states, and of those with a shallow or localised carrier."]}, "run_times": {"this_property": ["Our DFT code, r²SCAN single point (6 atoms, 147 k-points): 3 s on 4 vCPUs (AMD EPYC).", "Our DFT code, HSE06 single point with band energies (6 atoms, 147 k-points, bands at 5 k-points): 23 s on 16 vCPUs (AMD EPYC).", "Our DFT code, r²SCAN single point with band energies (6 atoms, 243 k-points, bands at 4 k-points): 7 s on 4 vCPUs (AMD EPYC).", "Our DFT code, r²SCAN DFPT Γ-point phonons, permittivity and Born charges with their ground state (6 atoms, 200 k-points, further k-points of its own for the field's response): 23 s on 4 vCPUs (Intel Xeon).", "pydefect, finite-size charge corrections, 30 runs: 2 to 4 s each on 4 vCPUs, summing to 76 s.", "Its runs, timed or not, include those on the perfect crystal, and any on an element, but not those behind its hull of competing phases."]}}